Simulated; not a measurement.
{"formula": "YCuPb", "space_group": "P6_3mc", "property": "Seebeck coefficient against doping and temperature", "of": {"carriers": "electrons"}, "method": {"name": "Boltzmann equation at a constant relaxation time, on HSE06's bands with spin–orbit coupling, as our own script fitted them to its levels and r²SCAN's", "program": "The DFT code and BoltzTraP2 26.3.1", "known_error": "In our tests on five undoped semimetals at 300 K, it had the wrong sign in two, and missed the measured coefficients by 8 to 79 μV/K, while it gave another, Fe₂VAl, a false gap of about 1 eV. In later tests with the DFT code on ScAs and WSi₂, whose bands overlap by over 1 eV, it had the right signs, and missed their small coefficients by up to 7 μV/K. Our only test on a doped crystal whose bands overlap by over 0.1 eV in r²SCAN was Cu₃SbSe₄, which is really a semiconductor, and there it missed measured coefficients by up to 370 μV/K."}, "notes": ["Each mass is that of one parabolic band with as many electrons and the same conductivity or Seebeck coefficient. Those are of the electrons alone, and count the undoped crystal's own among them.", "The values without an axis are for grains of all orientations side by side.", "While one sign of carrier conducts, the coefficient depends on how the relaxation time changes with energy, and not on its length. The second set of values has scattering in proportion to the density of states, which in doped crystals missed measurements by more, nearly always falling short, and sometimes had the wrong sign. Among undoped semimetals it had the measured sign in CoSi, NbP, NbAs, TaAs and ScAs, but on r²SCAN's bands not in Fe₂VAl.", "Doping only moves the Fermi level in the static crystal's bands, which is crude at 10²¹ per cm³. Phonon drag and polarons are left out, and whether the crystal can be so doped or so heated isn't calculated.", "The remaining notes are on the crystal's structure and ground state.", "A real form can lie above another if it is made at high pressure or temperature. DFT can also misrank two forms, as r²SCAN puts rutile above anatase, and hcp Co above bcc."], "caution": "Some of these results are doubtful; see the notes after them.", "values": {"net_doping_per_cm3": [1e+18, 1e+19, 1e+20, 1e+21], "seebeck_coefficient_microvolt_per_K": {"300 K": [-15, -15, -15, -14], "600 K": [-27, -27, -27, -27], "900 K": [-34, -34, -36, -39]}, "seebeck_coefficient_with_scattering_by_density_of_states_microvolt_per_K": {"300 K": [2, 2, 3, 7], "600 K": [9, 9, 9, 13], "900 K": [14, 14, 14, 17]}, "seebeck_coefficient_by_axis_microvolt_per_K": {"a": {"300 K": [-15, -15, -14, -12], "600 K": [-27, -27, -27, -24], "900 K": [-35, -35, -35, -34]}, "c": {"300 K": [-15, -15, -16, -20], "600 K": [-27, -27, -30, -42], "900 K": [-32, -32, -37, -59]}}, "conductivity_over_relaxation_time_1e18_per_ohm_m_s": {"300 K": [76, 76, 79, 110], "600 K": [76, 76, 79, 110], "900 K": [77, 77, 79, 100]}, "conductivity_over_relaxation_time_by_axis_1e18_per_ohm_m_s": {"a": {"300 K": [96, 96, 100, 130], "600 K": [95, 95, 99, 130], "900 K": [95, 95, 98, 130]}, "c": {"300 K": [36, 36, 38, 56], "600 K": [37, 37, 39, 57], "900 K": [39, 40, 41, 58]}}, "undoped_seebeck_coefficient_microvolt_per_K": {"300 K": -15, "600 K": -27, "900 K": -34}, "undoped_seebeck_coefficient_with_scattering_by_density_of_states_microvolt_per_K": {"300 K": 2, "600 K": 9, "900 K": 14}, "undoped_seebeck_coefficient_by_axis_microvolt_per_K": {"a": {"300 K": -15, "600 K": -27, "900 K": -34}, "c": {"300 K": -15, "600 K": -27, "900 K": -32}}, "undoped_conductivity_over_relaxation_time_1e18_per_ohm_m_s": {"300 K": 76, "600 K": 76, "900 K": 77}, "undoped_conductivity_over_relaxation_time_by_axis_1e18_per_ohm_m_s": {"a": {"300 K": 96, "600 K": 95, "900 K": 95}, "c": {"300 K": 36, "600 K": 37, "900 K": 39}}, "undoped_carriers_of_each_sign_per_cm3": {"300 K": 4e+20, "600 K": 4.2e+20, "900 K": 4.6e+20}, "fermi_level_above_the_conduction_band_bottom_eV": {"300 K": [0.2, 0.2, 0.22, 0.37], "600 K": [0.19, 0.19, 0.21, 0.36], "900 K": [0.18, 0.18, 0.2, 0.35]}, "conductivity_mass_in_electron_masses": {"300 K": [0.33, 0.33, 0.34, 0.46], "600 K": [0.36, 0.36, 0.37, 0.47], "900 K": [0.4, 0.4, 0.41, 0.5]}, "seebeck_mass_in_electron_masses": {"300 K": [0.89, 0.89, 0.88, 0.96], "600 K": [0.92, 0.92, 0.92, 0.98], "900 K": [0.95, 0.95, 0.96, 1.0]}, "highest_power_factor_over_relaxation_time_1e10_W_per_m_K2_s": {"300 K": 2.0, "600 K": 7.8, "900 K": 15}, "doping_at_that_power_factor_per_cm3": {"300 K": 1e+21, "600 K": 1e+21, "900 K": 1e+21}, "seebeck_coefficient_at_that_power_factor_microvolt_per_K": {"300 K": -14, "600 K": -27, "900 K": -39}, "overlap_of_these_bands_eV": 1.12}, "structure": {"cell": {"a": 4.579, "c": 7.4}, "sites": [["Y", "2a", 0, 0, 0], ["Cu", "2b", "1/3", "2/3", 0.1717], ["Pb", "2b", "1/3", "2/3", 0.7702]], "relaxed_in": "r²SCAN", "starting_structure": "a calculated one from the Materials Project"}, "ground_state": {"method": "r²SCAN", "program": "dft", "energy_above_hull_meV_per_atom": 21, "magnetic_order": "none"}, "notes_on_the_results": {"notes": ["The bands are r²SCAN's, corrected by a fit to HSE06's own levels at 50 k-points. Near the edges the fit misses a point that is left out of it by about 8 meV, on average.", "The bands have an overlap of 1.12 eV, against an overlap of 0.90 eV in r²SCAN with spin–orbit coupling. A narrow gap or an overlap can change much with the method, and these results with it.", "Within 0.3 eV of their bottom, the conduction bands have minima at a point near k = (0.49, 0.02, 0) (5 valleys, in one spin–orbit branch). Here k is in the reciprocal axes of the conventional cell. Valleys with a barrier of under 15 meV between them count as one. Where the coupling parts the spins, a valley that is named for a point may lie beside it.", "BoltzTraP2 interpolated the bands from 671 k-points that symmetry leaves distinct, and misses further points in and around the overlap by about 3 meV.", "If the real crystal has a gap, even HSE06 may leave it too narrow or closed, since the structure was relaxed without one, which can move the bonds that set it.", "The undoped crystal's own electrons and holes change the coefficient by 10 μV/K or more up to 10²¹ per cm³ at 300 K, up to 10²¹ at 600 K and up to 10²¹ at 900 K, and the second set's often at heavier doping and lower temperature too. Those values hang on the overlap, and on giving electrons and holes the same relaxation time.", "The undoped values hang on the overlap, and the coefficient above all on the assumption that electrons and holes have the same relaxation time. At 300, 600 and 900 K the two sets disagree even in its sign, so the bands alone don't settle it.", "The highest power factor is sought among the dopings of 10¹⁷ to 10²¹ per cm³ that give the coefficient the carriers' own sign, and leave the Fermi level within 0.5 eV of the overlap. At 300, 600 and 900 K it is still rising at one of those limits. At 300, 600 and 900 K its coefficient is under 100 μV/K in size, so the carriers' own conduction of heat would leave a poor thermoelectric.", "The remaining notes are on the crystal's structure and ground state.", "The crystal lies 21 meV per atom above another structure of this formula, one built by analogy with a form of YAuPb, in space group F-43m."]}, "run_times": {"this_property": ["r²SCAN+SOC single point with band energies, 11 runs (6 atoms, 486 k-points): from 8 s (bands at 30 k-points) to 33 s (bands at 121 k-points) on 16 vCPUs, summing to 3.4 min.", "Gaussian-process model of a hybrid's correction to the bands, 4 runs: 2 to 3 s each on 4 vCPUs (AMD EPYC), summing to 10 s.", "HSE06+SOC single point with band energies, 3 runs (6 atoms, 48 k-points, light settings): from 69 s (bands at 12 k-points) to 3.8 min (bands at 18 k-points) on 16 vCPUs, summing to 8.4 min.", "BoltzTraP2, band interpolation and Boltzmann transport (6 atoms, 22 bands, 671 irreducible k-points): 56 s on 4 vCPUs (AMD EPYC).", "BoltzTraP2, band interpolation and search for valleys (6 atoms, 22 bands, 671 irreducible k-points): 36 s on 4 vCPUs (AMD EPYC).", "Together these used 3.2 vCPU-hours."]}}